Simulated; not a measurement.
{"formula": "Li8Bi2PdO10", "space_group": "C2/m", "property": "phonon spectrum", "method": {"name": "harmonic phonons by finite displacements in r²SCAN", "program": "The DFT code for the forces and phonopy 4.13 for the interpolation, with our own scripts for the force constants and sums", "known_error": "In our tests of r²SCAN on insulators without moments, the highest optical frequency at Γ, without any longitudinal shift, was typically 1.3% from the measured one (91 crystals) and the entropy at 298 K 1.2% (62), with nine in ten within about 6 and 4%, but one soft polar mode was 30% too low."}, "notes": ["The force constants are from frozen waves at 6 distinct wavevectors, on a superlattice that is at least 8 Å across.", "The LO–TO splitting is from Born charges and ε∞ found by perturbation theory with r²SCAN.", "The optical frequencies at Γ are without the shift of the longitudinal modes.", "On a superlattice under 10 Å across the displacements may be off by 5% or more, since it has few of the long waves on which they rest.", "The sums over the modes are given whether or not the crystal survives to each temperature, and leave out anharmonicity and thermal expansion.", "An instability between the calculated wavevectors could be missed, as could a weak one to a uniform strain.", "The Debye temperature is that of a Debye spectrum with the same mean frequency, and can lie far from the usual one, which rests on the sound waves.", "The dispersion's lines are in the reciprocal axes of the conventional cell, and run from Γ up to the wave that doubles the primitive cell. A point with * is interpolated, which is least sure for the lowest branches, and can make a real mode imaginary. At ζ = 0 the longitudinal modes have their shift for that direction. On a superlattice under 10 Å across, a low mode with * can be off by half or more, as one was in our test of HfVGe.", "Wavevectors q are in the reciprocal axes of the conventional cell.", "The vibrations are calculated without spin–orbit coupling, which can shift them with such heavy atoms.", "The remaining notes are on the crystal's structure and ground state.", "In our tests on compounds of Rh, Ir, Pd, Pt or Au with oxygen or a halogen, the gap in r²SCAN was typically 30 to 50% narrower than HSE06's, which may itself be too wide."], "structure": {"cell": {"a": 9.665, "b": 4.212, "c": 11.031, "beta": 105.58}, "sites": [["Li", "4i", 0.0831, 0, 0.613], ["Li", "4i", 0.2484, 0, 0.907], ["Li", "4i", 0.3798, 0, 0.5391], ["Li", "4i", 0.4513, 0, 0.1972], ["Bi", "4i", 0.1834, 0, 0.2804], ["Pd", "2a", 0, 0, 0], ["O", "4i", 0.0362, 0, 0.8299], ["O", "4i", 0.1293, 0, 0.4463], ["O", "4i", 0.2121, 0, 0.0917], ["O", "4i", 0.326, 0, 0.7389], ["O", "4i", 0.4002, 0, 0.3592]], "relaxed_in": "r²SCAN", "starting_structure": "a measured one from the Crystallography Open Database"}, "values": {"has_imaginary_modes": false, "highest_frequency_cm-1": 707, "optical_frequencies_at_gamma_cm-1": [73, 77, 106, 111, 121, 166, 193, 206, 207, 209, 209, 218, 221, 238, 246, 250, 263, 264, 276, 276, 284, 286, 290, 292, 298, 300, 300, 305, 325, 325, 330, 339, 342, 346, 351, 369, 372, 373, 399, 411, 415, 420, 426, 427, 435, 444, 454, 459, 495, 511, 534, 541, 558, 561, 583, 584, 597, 597, 638, 648], "highest_longitudinal_frequency_at_gamma_cm-1": 707, "frequencies_at_zone_boundary_cm-1": {"q = (0, 0, 1/2)": [41, 42, 50, 54, 70, 96, 112, 115, 171, 194, 197, 203, 208, 221, 234, 238, 239, 249, 250, 265, 270, 272, 280, 289, 289, 292, 296, 297, 300, 303, 309, 314, 324, 333, 341, 350, 358, 359, 365, 378, 386, 397, 411, 413, 417, 428, 441, 443, 447, 457, 478, 495, 515, 539, 551, 558, 565, 587, 587, 597, 597, 649, 695], "q = (1/2, 1/2, 0)": [62, 90, 92, 98, 112, 117, 127, 130, 139, 146, 172, 184, 194, 208, 224, 246, 254, 255, 261, 264, 267, 271, 276, 287, 292, 296, 298, 304, 315, 318, 319, 322, 336, 350, 350, 355, 358, 361, 374, 382, 393, 402, 407, 422, 423, 443, 445, 454, 463, 480, 488, 507, 508, 528, 530, 536, 574, 583, 591, 613, 628, 673, 697], "q = (1/2, 1/2, 1/2)": [64, 87, 90, 100, 108, 120, 126, 129, 134, 153, 174, 178, 194, 215, 220, 245, 256, 258, 261, 262, 268, 268, 278, 286, 290, 291, 299, 308, 312, 316, 321, 330, 335, 342, 353, 355, 360, 365, 374, 379, 386, 399, 413, 422, 422, 443, 446, 456, 465, 478, 482, 508, 509, 528, 530, 537, 573, 584, 590, 613, 628, 672, 699], "q = (1, 0, 1/2)": [68, 83, 85, 90, 104, 107, 115, 126, 152, 195, 197, 215, 217, 222, 230, 234, 243, 247, 253, 259, 260, 267, 272, 274, 279, 285, 295, 302, 303, 311, 312, 313, 319, 320, 333, 334, 343, 346, 366, 371, 372, 373, 401, 408, 414, 427, 431, 431, 450, 459, 489, 516, 524, 535, 539, 571, 588, 597, 597, 598, 626, 655, 663], "q = (1, 0, 0)": [68, 80, 87, 98, 99, 115, 116, 123, 150, 184, 198, 211, 217, 228, 231, 232, 243, 250, 252, 257, 264, 266, 276, 277, 278, 282, 298, 300, 303, 306, 308, 312, 320, 329, 329, 331, 345, 356, 366, 367, 369, 372, 403, 405, 420, 425, 427, 437, 451, 456, 493, 515, 520, 541, 542, 560, 587, 597, 597, 604, 625, 645, 666]}, "dispersion_cm-1": {"(ζ, 0, 0)": {"ζ = 0": [0, 0, 0, 73, 77, 111, 112, 121, 176, 194, 207, 208, 209, 209, 221, 222, 239, 250, 263, 264, 276, 276, 283, 284, 286, 291, 292, 298, 300, 300, 305, 325, 330, 336, 339, 342, 351, 365, 369, 373, 382, 399, 411, 415, 421, 426, 435, 439, 444, 459, 477, 495, 524, 541, 541, 561, 570, 584, 597, 597, 635, 648, 667], "ζ = 1/2*": [55, 55, 74, 80, 94, 105, 114, 119, 174, 186, 191, 210, 214, 220, 226, 226, 242, 245, 255, 265, 266, 272, 276, 280, 287, 288, 298, 300, 305, 306, 313, 318, 326, 329, 337, 338, 350, 352, 365, 370, 375, 378, 404, 412, 420, 420, 428, 446, 450, 476, 482, 492, 525, 530, 551, 559, 587, 590, 597, 598, 624, 657, 660], "ζ = 1": [68, 80, 87, 98, 99, 115, 116, 123, 150, 184, 198, 211, 217, 228, 231, 232, 243, 250, 252, 257, 264, 266, 276, 277, 278, 282, 298, 300, 303, 306, 308, 312, 320, 329, 329, 331, 345, 356, 366, 367, 369, 372, 403, 405, 420, 425, 427, 437, 451, 456, 493, 515, 520, 541, 542, 560, 587, 597, 597, 604, 625, 645, 666]}, "(0, ζ, 0)": {"ζ = 0": [0, 0, 0, 73, 77, 106, 120, 121, 166, 193, 206, 207, 209, 218, 220, 221, 239, 246, 250, 263, 264, 276, 283, 283, 290, 292, 296, 298, 300, 303, 325, 325, 330, 339, 342, 346, 351, 369, 372, 373, 399, 407, 415, 420, 425, 426, 427, 435, 444, 454, 459, 495, 511, 534, 541, 558, 561, 583, 584, 597, 638, 648, 707], "ζ = 1/2*": [67, 71, 90, 99, 110, 116, 130, 135, 136, 150, 172, 193, 194, 210, 221, 240, 252, 258, 260, 262, 264, 270, 277, 284, 291, 293, 299, 307, 309, 316, 318, 328, 339, 349, 354, 357, 357, 364, 371, 379, 393, 403, 411, 428, 433, 437, 440, 452, 462, 478, 484, 507, 510, 524, 531, 537, 572, 584, 591, 614, 628, 673, 696], "ζ = 1": [68, 80, 87, 98, 99, 115, 116, 123, 150, 184, 198, 211, 217, 228, 231, 232, 243, 250, 252, 257, 264, 266, 276, 277, 278, 282, 298, 300, 303, 306, 308, 312, 320, 329, 329, 331, 345, 356, 366, 367, 369, 372, 403, 405, 420, 425, 427, 437, 451, 456, 493, 515, 520, 541, 542, 560, 587, 597, 597, 604, 625, 645, 666]}, "(0, 0, ζ)": {"ζ = 0": [0, 0, 0, 73, 77, 107, 111, 121, 167, 196, 207, 209, 209, 216, 221, 236, 239, 249, 263, 264, 271, 276, 276, 283, 286, 292, 294, 298, 300, 300, 305, 325, 327, 330, 339, 342, 351, 364, 369, 373, 385, 399, 411, 415, 422, 427, 435, 444, 453, 459, 477, 495, 514, 541, 547, 560, 561, 584, 593, 597, 597, 648, 695], "ζ = 1/4*": [23, 24, 41, 67, 68, 110, 112, 113, 169, 195, 201, 205, 208, 219, 229, 236, 237, 250, 258, 265, 270, 273, 279, 288, 288, 292, 294, 297, 300, 304, 305, 320, 325, 332, 340, 347, 353, 360, 370, 374, 385, 398, 411, 413, 420, 427, 438, 443, 451, 458, 477, 495, 515, 540, 549, 559, 563, 585, 591, 597, 597, 648, 695], "ζ = 1/2": [41, 42, 50, 54, 70, 96, 112, 115, 171, 194, 197, 203, 208, 221, 234, 238, 239, 249, 250, 265, 270, 272, 280, 289, 289, 292, 296, 297, 300, 303, 309, 314, 324, 333, 341, 350, 358, 359, 365, 378, 386, 397, 411, 413, 417, 428, 441, 443, 447, 457, 478, 495, 515, 539, 551, 558, 565, 587, 587, 597, 597, 649, 695]}}, "density_of_states": {"bin_width_cm-1": 40, "percent_of_modes": [0, 3, 7, 4, 5, 6, 11, 13, 10, 7, 8, 6, 4, 5, 6, 2, 2, 1]}, "mean_frequency_cm-1": 340, "mean_frequency_by_element_cm-1": {"Li": 342, "Bi": 158, "Pd": 199, "O": 390}, "debye_temperature_of_the_mean_frequency_K": 653, "widest_gap_cm-1": 0, "zero_point_energy_meV_per_atom": 63.3, "vibrational_free_energy_meV_per_atom": {"50 K": 63, "100 K": 62, "200 K": 54, "298 K": 38, "600 K": -47, "1000 K": -216}, "vibrational_entropy_J_per_K_mol_atoms": {"50 K": 1.0, "100 K": 4.1, "200 K": 11.9, "298 K": 18.9, "600 K": 34.2, "1000 K": 46.4}, "isochoric_heat_capacity_J_per_K_mol_atoms": {"50 K": 2.3, "100 K": 7.2, "200 K": 15.5, "298 K": 19.6, "600 K": 23.4, "1000 K": 24.4}, "isochoric_specific_heat_at_298_K_J_per_g_K": 0.556, "mean_on_site_force_constant_N_per_m": {"Li": 52, "Bi": 501, "Pd": 384, "O": 169}, "rms_displacement_along_one_axis_at_298_K_Å": {"Li": 0.124, "Bi": 0.062, "Pd": 0.074, "O": 0.093}, "rms_displacement_along_one_axis_at_0_K_Å": {"Li": 0.089, "Bi": 0.027, "Pd": 0.035, "O": 0.06}, "rms_displacement_by_axis_at_298_K_Å": {"Li": {"a": 0.129, "b": 0.118, "c": 0.122}, "Bi": {"a": 0.064, "b": 0.058, "c": 0.063}, "Pd": {"a": 0.073, "b": 0.085, "c": 0.064}, "O": {"a": 0.089, "b": 0.094, "c": 0.095}}}, "ground_state": {"method": "r²SCAN", "program": "dft", "energy_above_hull_meV_per_atom": 0, "magnetic_order": "none"}, "notes_on_the_results": {"notes": ["The zone's boundary is listed only where a wave doubles the cell. The softest mode there has 71% of its kinetic energy on Bi and 19% on O, and moves the atoms mostly along a.", "The spectrum has no gap wider than 6 cm⁻¹."]}, "run_times": {"this_property": ["r²SCAN single point (21 atoms, 120 k-points): 20 s on 4 vCPUs (AMD EPYC).", "r²SCAN single point, 176 runs: from 11 s (21 atoms, 120 k-points) to 36 s (42 atoms, 60 k-points) on 16 vCPUs, summing to 67 min.", "r²SCAN DFPT permittivity and Born charges with their ground state (21 atoms, 100 k-points, further k-points of its own for the field's response): 41 s on 16 vCPUs (AMD EPYC).", "phonopy, phonon spectrum and thermal properties from given force constants (21 atoms): 11 s on 4 vCPUs (AMD EPYC).", "phonopy, phonon density of states from given force constants (21 atoms): 6 s on 4 vCPUs (AMD EPYC).", "phonopy, phonon dispersion from given force constants (21 atoms): 2 s on 4 vCPUs (AMD EPYC).", "Together these used 18 vCPU-hours."]}}